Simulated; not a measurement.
{"material": "amorphous SiO₂/largely crystalline HfO₂ with an oxide layer of 50% Al and 50% Ti, at 3.6×10¹⁴ cations/cm²", "family": "thinner and thicker dipole layers between amorphous silica and largely crystalline hafnia", "design": {"dopant": "Al", "codopant": "Ti", "share": 50, "cations": 4}, "added_cations_1e14_per_cm2": {"Al": 1.81, "Ti": 1.81}, "method": "Learned potentials made this structure. NEP89 quenched the two films, and PET-MAD relaxed them, and then, with every mass set to 25 u, melted the middle of the stack at 5000 K, held it at 3200 K for 4.5 ps, cooled it to 1400 K in 9 ps and then to 100 K, and relaxed it. r²SCAN at 500 eV (PAW, Γ point, dipole correction) then relaxed it for up to 12 steps, towards 0.12 eV/Å. Atoms tagged 0 stayed where the potentials put them, and those tagged 2 moved as one body. The undoped stacks' and crystalline oxides' values were calculated beforehand in the DFT code, with the same PAW files. A threshold shift is the vacuum step of a blank, which is the same stack with a layer of HfO₂, less this stack's. The blank's layer has as many cations as this one. What HSE06 adds to the blank is taken from a blank with eight. No cell was tested for whether bonds still join the silica to the hafnia.", "check_against_measurements": "At this dose the method failed its check. With La, Al and Y, mean shifts from the blank were 0.165 V off, where predicting no shift gives 0.166, though the three came out in the measured order. From the stack with no layer, which wasn't the check's zero, they were 0.05 V off. The measured values were interpolated or scaled from other doses, and the other elements and quantities are unchecked at this one. Measured with Al alone, in other stacks: +40 mV for each 10¹⁴/cm² (Suarez-Segovia et al., IEEE Electron Device Letters), and +0.12 V for 0.56 nm of its oxide (Zheng et al., IEEE Transactions on Electron Devices, 2022). Measured with Ti alone, in other stacks: about +0.25 V for 1 nm of its oxide (Maeng et al., Applied Physics Letters 96, 082905, 2010).", "limits": "There is no silicon channel, gate metal or fixed charge, and the layer was put at the interface by hand. The potentials have no explicit long-range electrostatics. PET-MAD's energies favour large dipoles more than r²SCAN's do, so it probably exaggerates differences between layers. The slab's free faces can set its gap. The melt's height is fixed by an assumed volume for each oxide, which the added thickness mostly repeats.", "note": "This is one small glass. Its step scatters from glass to glass by 0.6 to 1.2 V, depending on the layer, so only the mean of many is a prediction. A state's shares are as the DFT code divides it among the atoms, and another division would give other shares.", "zero_of_the_shifts": "The blank only adds HfO₂ to HfO₂, which should shift nothing, yet its vacuum step lies 0.21 ± 0.05 V from that of the stack with no layer, for an unknown cause. So the zero of these shifts is unsure by about that much, and those from the blank were mostly more negative than the measured ones.", "threshold_shift_of_all_cells_V": {"mean": 0.027, "standard_error": 0.071, "cells": 127, "mean_from_the_stack_with_no_layer": 0.244}, "r2SCAN": {"vacuum_step_hafnia_less_silica_eV": -1.967, "slab_gap_eV": 3.515, "highest_filled_state_shares": {"O": 0.94, "Si": 0.0, "Hf": 0.04, "Al": 0.02, "Ti": 0.0}, "lowest_empty_state_shares": {"O": 0.22, "Si": 0.0, "Hf": 0.05, "Al": 0.0, "Ti": 0.73}, "threshold_shift_V": -0.508, "largest_force_left_eV_per_angstrom": 0.101, "dopants": {"Al": {"effective_coordination_number": 4.37, "oxygen_bond_angstrom": 1.824, "share_of_its_oxygens_on_Si": 0.0, "share_of_its_oxygens_on_Hf": 0.88}, "Ti": {"effective_coordination_number": 4.42, "oxygen_bond_angstrom": 1.873, "share_of_its_oxygens_on_Si": 0.2, "share_of_its_oxygens_on_Hf": 0.7}}, "Si_O_Si_bridges": 45, "oxygens_on_one_Si": 6, "O_O_bonds": 0}, "structure_from_the_learned_potentials": {"cell_angstrom": [10.5, 10.5, 28.0], "elements": "O O O O O O Si Si Si O O O Si O Si Si Si Si O O O O O Si O O O Si O O Si O O O Si O O O Si O O Si O O O O O Si Si O Si O O O O O Si O O Si O Si O Si Si Si O O Si O O O O Hf Hf O Hf Hf O O Hf O O O Hf O O O O O O O Hf O Hf O O O O O Hf Hf O O O Hf Hf Hf O Hf O Hf O O O Hf O Hf O O O O O Hf O O O O O Hf O O Hf O Hf O O O Hf O O Hf Hf O Al O O Ti O O Al O O Ti O", "tags": "11001100000011010001100001110101101101101100000100001011100001010101011112222112122221212122212121222122211211112112121221211112221211111111221211111111111", "positions_angstrom": [[9.06, 4.156, 11.913], [2.518, 4.628, 10.086], [2.245, 6.961, 6.152], [9.739, 0.756, 5.366], [1.555, 10.495, 12.336], [7.579, 10.372, 10.078], [4.377, 3.445, 6.934], [8.325, 4.834, 6.714], [2.793, 5.748, 7.081], [3.972, 4.904, 6.302], [1.731, 2.239, 9.004], [9.006, 8.667, 5.694], [5.423, 0.27, 12.272], [3.012, 7.529, 13.64], [6.05, 4.673, 8.942], [8.243, 0.118, 11.579], [5.438, 9.182, 6.77], [8.047, 7.608, 6.491], [8.058, 1.578, 7.137], [3.4, 2.489, 11.036], [3.112, 6.83, 11.132], [2.16, 9.079, 7.903], [0.265, 2.458, 6.942], [9.608, 6.411, 8.725], [4.755, 3.789, 8.494], [7.19, 4.231, 10.02], [1.37, 5.57, 12.943], [0.546, 9.433, 11.604], [3.973, 8.956, 6.095], [7.048, 5.71, 12.252], [6.451, 1.424, 7.014], [8.94, 1.578, 11.825], [2.986, 2.036, 13.479], [10.213, 9.863, 7.573], [9.923, 2.835, 12.201], [0.749, 2.898, 11.266], [1.187, 9.284, 5.496], [5.192, 5.747, 9.861], [4.078, 2.73, 12.482], [9.506, 5.06, 7.827], [9.079, 6.106, 10.243], [2.694, 0.422, 13.434], [5.422, 9.258, 8.413], [1.712, 4.614, 7.553], [3.032, 2.526, 6.82], [6.487, 8.022, 6.364], [5.645, 2.652, 6.302], [3.551, 5.891, 9.892], [9.346, 2.083, 6.276], [3.34, 6.514, 8.393], [2.411, 8.58, 6.367], [6.914, 4.845, 7.561], [6.97, 10.333, 12.594], [8.411, 7.38, 8.1], [0.673, 9.572, 9.998], [9.459, 9.607, 11.925], [2.068, 3.085, 10.363], [0.404, 7.352, 8.496], [8.251, 6.157, 5.777], [1.647, 2.975, 7.575], [6.047, 0.08, 6.211], [2.118, 6.918, 12.426], [5.942, 1.275, 8.547], [8.063, 5.107, 11.104], [10.173, 9.781, 5.952], [6.039, 10.403, 9.436], [8.738, 3.546, 5.793], [5.085, 10.368, 10.734], [0.667, 8.96, 8.517], [4.468, 4.248, 12.865], [0.928, 7.948, 12.065], [5.45, 1.879, 12.439], [9.536, 5.657, 15.215], [2.098, 4.358, 21.102], [9.095, 4.352, 21.108], [0.346, 0.216, 20.81], [0.351, 6.941, 22.203], [8.892, 5.346, 17.044], [5.613, 9.396, 18.942], [7.349, 5.467, 20.823], [7.332, 7.951, 18.458], [7.349, 0.218, 20.817], [5.6, 5.797, 22.634], [0.33, 2.938, 20.619], [3.847, 1.688, 22.203], [2.083, 3.934, 19.001], [2.096, 0.548, 22.62], [3.703, 6.352, 17.454], [5.594, 2.986, 22.587], [1.294, 6.431, 18.308], [2.106, 8.241, 22.566], [3.865, 8.19, 20.615], [0.342, 1.689, 22.202], [6.874, 3.65, 14.261], [3.856, 6.943, 22.202], [10.481, 9.864, 17.094], [9.102, 8.238, 22.58], [3.89, 3.806, 17.161], [2.102, 5.801, 22.626], [2.089, 2.988, 22.569], [5.601, 9.603, 21.098], [0.355, 8.23, 18.474], [9.098, 0.543, 22.628], [3.85, 0.218, 20.808], [5.606, 8.239, 22.578], [7.4, 2.669, 18.528], [3.588, 7.229, 15.46], [5.6, 4.352, 21.111], [9.243, 6.97, 18.194], [3.725, 2.351, 18.452], [5.807, 4.13, 19.016], [5.746, 0.057, 16.914], [5.592, 0.543, 22.626], [1.717, 1.621, 17.959], [2.298, 8.366, 16.75], [7.345, 1.689, 22.21], [5.702, 1.603, 18.413], [9.097, 9.602, 21.101], [4.158, 10.208, 13.137], [9.104, 5.796, 22.632], [3.855, 2.939, 20.622], [2.118, 9.278, 19.008], [3.853, 5.465, 20.818], [0.592, 4.714, 14.54], [5.593, 1.341, 15.454], [0.394, 4.1, 16.886], [3.778, 0.432, 17.493], [9.088, 2.986, 22.586], [7.343, 2.936, 20.625], [2.099, 9.607, 21.095], [7.188, 3.851, 16.831], [0.347, 5.464, 20.817], [3.975, 8.245, 18.409], [2.154, 5.601, 15.599], [1.955, 10.357, 16.796], [9.02, 4.147, 18.856], [2.138, 0.07, 14.895], [5.582, 6.89, 18.795], [5.507, 5.318, 17.42], [5.181, 5.893, 15.152], [0.345, 8.189, 20.617], [7.353, 6.943, 22.209], [0.27, 2.862, 18.537], [7.355, 8.187, 20.62], [6.895, 2.48, 15.57], [10.418, 2.994, 13.746], [7.194, 6.412, 17.006], [5.972, 5.002, 13.617], [9.058, 9.342, 19.047], [4.824, 8.652, 16.48], [8.879, 0.047, 17.604], [9.233, 1.53, 18.647], [7.509, 9.426, 17.092], [2.157, 5.15, 17.45], [7.803, 1.382, 16.722]]}, "structure_after_r2SCAN": {"cell_angstrom": [10.5, 10.5, 28.0], "elements": "O O O O O O Si Si Si O O O Si O Si Si Si Si O O O O O Si O O O Si O O Si O O O Si O O O Si O O Si O O O O O Si Si O Si O O O O O Si O O Si O Si O Si Si Si O O Si O O O O Hf Hf O Hf Hf O O Hf O O O Hf O O O O O O O Hf O Hf O O O O O Hf Hf O O O Hf Hf Hf O Hf O Hf O O O Hf O Hf O O O O O Hf O O O O O Hf O O Hf O Hf O O O Hf O O Hf Hf O Al O O Ti O O Al O O Ti O", "tags": "11001100000011010001100001110101101101101100000100001011100001010101011112222112122221212122212121222122211211112112121221211112221211111111221211111111111", "positions_angstrom": [[9.16, 4.033, 11.779], [2.566, 4.604, 10.091], [2.245, 6.961, 6.152], [9.739, 0.756, 5.366], [1.556, 10.504, 12.314], [7.605, 10.313, 10.039], [4.377, 3.445, 6.934], [8.325, 4.834, 6.714], [2.793, 5.748, 7.081], [3.972, 4.904, 6.302], [1.731, 2.239, 9.004], [9.006, 8.667, 5.694], [5.473, 0.194, 12.25], [3.22, 7.353, 13.59], [6.05, 4.673, 8.942], [8.28, 0.014, 11.537], [5.438, 9.182, 6.77], [8.047, 7.608, 6.491], [8.058, 1.578, 7.137], [3.49, 2.448, 10.976], [3.131, 6.855, 11.069], [2.16, 9.079, 7.903], [0.265, 2.458, 6.942], [9.608, 6.411, 8.725], [4.755, 3.789, 8.494], [7.203, 4.204, 9.999], [1.514, 5.469, 12.862], [0.586, 9.378, 11.621], [3.973, 8.956, 6.095], [7.197, 5.615, 12.251], [6.451, 1.424, 7.014], [8.996, 1.467, 11.761], [3.044, 2.022, 13.431], [10.213, 9.863, 7.573], [9.983, 2.711, 12.14], [0.86, 2.812, 11.292], [1.187, 9.284, 5.496], [5.217, 5.753, 9.858], [4.165, 2.674, 12.421], [9.506, 5.06, 7.827], [9.116, 6.09, 10.243], [2.732, 0.401, 13.376], [5.422, 9.258, 8.413], [1.712, 4.614, 7.553], [3.032, 2.526, 6.82], [6.487, 8.022, 6.364], [5.645, 2.652, 6.302], [3.576, 5.882, 9.873], [9.346, 2.083, 6.276], [3.34, 6.514, 8.393], [2.411, 8.58, 6.367], [6.914, 4.845, 7.561], [7.013, 10.233, 12.559], [8.411, 7.38, 8.1], [0.694, 9.522, 10.017], [9.487, 9.499, 11.918], [2.136, 3.055, 10.352], [0.404, 7.352, 8.496], [8.251, 6.157, 5.777], [1.647, 2.975, 7.575], [6.047, 0.08, 6.211], [2.216, 6.864, 12.409], [5.942, 1.275, 8.547], [8.15, 5.026, 11.055], [10.173, 9.781, 5.952], [6.058, 10.39, 9.418], [8.738, 3.546, 5.793], [5.114, 10.329, 10.715], [0.667, 8.96, 8.517], [4.614, 4.169, 12.813], [1.034, 7.94, 12.173], [5.516, 1.8, 12.402], [9.972, 5.462, 15.174], [2.506, 3.939, 20.921], [9.503, 3.933, 20.927], [0.754, -0.202, 20.629], [0.76, 6.522, 22.022], [9.294, 4.993, 16.941], [6.022, 9.01, 18.766], [7.757, 5.048, 20.642], [7.716, 7.582, 18.283], [7.757, -0.201, 20.636], [6.009, 5.379, 22.453], [0.739, 2.519, 20.438], [4.256, 1.27, 22.022], [2.48, 3.567, 18.818], [2.504, 0.13, 22.439], [4.06, 5.978, 17.33], [6.003, 2.567, 22.406], [1.6, 6.039, 18.018], [2.514, 7.822, 22.385], [4.273, 7.772, 20.434], [0.75, 1.271, 22.021], [7.158, 3.341, 14.094], [4.264, 6.525, 22.022], [10.87, 9.46, 16.951], [9.51, 7.82, 22.399], [4.289, 3.416, 16.983], [2.51, 5.383, 22.445], [2.498, 2.569, 22.388], [6.01, 9.184, 20.918], [0.722, 7.843, 18.308], [9.506, 0.124, 22.447], [4.259, -0.201, 20.627], [6.014, 7.821, 22.397], [7.807, 2.277, 18.335], [3.924, 6.881, 15.316], [6.009, 3.934, 20.93], [9.599, 6.581, 18.132], [4.156, 1.965, 18.278], [6.205, 3.723, 18.832], [6.147, -0.326, 16.7], [6.001, 0.124, 22.445], [2.137, 1.211, 17.895], [2.716, 8.036, 16.547], [7.753, 1.271, 22.029], [6.121, 1.204, 18.224], [9.505, 9.184, 20.92], [4.175, 10.162, 13.084], [9.512, 5.377, 22.451], [4.264, 2.52, 20.441], [2.51, 8.864, 18.831], [4.261, 5.046, 20.637], [0.909, 4.433, 14.42], [5.981, 0.984, 15.267], [0.788, 3.683, 16.682], [4.19, 0.051, 17.301], [9.497, 2.568, 22.405], [7.752, 2.517, 20.444], [2.508, 9.188, 20.914], [7.606, 3.481, 16.653], [0.756, 5.045, 20.636], [4.382, 7.881, 18.234], [2.574, 5.21, 15.409], [2.324, 10.013, 16.684], [9.436, 3.747, 18.698], [2.23, 0.02, 14.843], [5.967, 6.508, 18.628], [5.889, 4.961, 17.261], [5.547, 5.567, 15.093], [0.754, 7.77, 20.436], [7.762, 6.524, 22.028], [0.679, 2.474, 18.358], [7.763, 7.769, 20.439], [7.273, 2.139, 15.376], [10.45, 2.823, 13.695], [7.595, 6.036, 16.864], [6.222, 4.727, 13.547], [9.434, 8.97, 18.871], [5.239, 8.262, 16.314], [9.275, -0.333, 17.41], [9.643, 1.143, 18.448], [7.914, 9.058, 16.909], [2.552, 4.756, 17.248], [8.199, 1.018, 16.52]]}, "run_times": ["melt and quench of 2 cells with the learned potential PET-MAD, 64 runs (155 atoms): 1,878 to 4,129 s each on 4 vCPUs (AMD EPYC, Intel Xeon).", "r²SCAN relaxation, 128 runs (155 atoms): 105 to 705 s each on 16 vCPUs (AMD EPYC, Intel Xeon).", "HSE06 single point, 4 runs (155 atoms): 358 to 824 s each on 16 vCPUs (AMD EPYC, Intel Xeon)."]}